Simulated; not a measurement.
{"formula": "FeAl2O4", "space_group": "P1", "property": "band gap", "method": {"name": "HSE06, without phonons or spin–orbit coupling", "program": "dft", "known_error": "In our tests on 44 magnetic insulators of 3d metals, HSE06 missed the measured gap, mostly an edge of absorption, by 0.7 eV on average, and was usually too wide."}, "notes": ["The least direct gap is taken within one spin.", "Excitations within a partly filled d shell can absorb light far below this gap.", "Coordinates of k are in the reciprocal axes of the conventional cell.", "The remaining notes are on the crystal's structure and ground state.", "r²SCAN+U can choose the wrong magnetic order, or give one to a crystal that really has none.", "With a U, an order of the d orbitals can distort a crystal far more than it really does."], "caution": "The crystal's structure or ground state is in some doubt; see the notes after the results.", "structure": {"cell": {"a": 5.738, "b": 5.761, "c": 14.173, "alpha": 89.38, "beta": 89.8, "gamma": 60.26}, "sites": [["Fe", "1a", 0, 0, 0], ["Fe", "1a", 0.001, 0.9976, 0.7512], ["Fe", "1a", 0.3277, 0.339, 0.0809], ["Fe", "1a", 0.6615, 0.6647, 0.4165], ["Fe", "1a", 0.6655, 0.6631, 0.6617], ["Fe", "1a", 0.9966, 0.0022, 0.3777], ["Al", "1a", 0.0015, 0.4973, 0.8738], ["Al", "1a", 0.1607, 0.1625, 0.5442], ["Al", "1a", 0.1613, 0.6684, 0.5428], ["Al", "1a", 0.3279, 0.3374, 0.3297], ["Al", "1a", 0.332, 0.8359, 0.2053], ["Al", "1a", 0.3328, 0.331, 0.7081], ["Al", "1a", 0.5014, 0.497, 0.8732], ["Al", "1a", 0.5019, 0.9967, 0.8728], ["Al", "1a", 0.6643, 0.6685, 0.0388], ["Al", "1a", 0.6662, 0.1633, 0.5433], ["Al", "1a", 0.824, 0.3433, 0.2064], ["Al", "1a", 0.8253, 0.8378, 0.2057], ["O", "1a", 0.0441, 0.4732, 0.6199], ["O", "1a", 0.1585, 0.1678, 0.2818], ["O", "1a", 0.1603, 0.6715, 0.2791], ["O", "1a", 0.1863, 0.1861, 0.7975], ["O", "1a", 0.1896, 0.6209, 0.7959], ["O", "1a", 0.3075, 0.8459, 0.4761], ["O", "1a", 0.3288, 0.3356, 0.459], ["O", "1a", 0.3357, 0.3273, 0.9419], ["O", "1a", 0.3736, 0.8088, 0.9509], ["O", "1a", 0.472, 0.0455, 0.6199], ["O", "1a", 0.4734, 0.4744, 0.619], ["O", "1a", 0.5148, 0.5281, 0.1276], ["O", "1a", 0.5172, 0.9604, 0.1256], ["O", "1a", 0.6256, 0.1872, 0.7968], ["O", "1a", 0.6608, 0.17, 0.2791], ["O", "1a", 0.661, 0.6721, 0.275], ["O", "1a", 0.6695, 0.6641, 0.8053], ["O", "1a", 0.8123, 0.3735, 0.9535], ["O", "1a", 0.8163, 0.8095, 0.9513], ["O", "1a", 0.8419, 0.31, 0.476], ["O", "1a", 0.843, 0.8488, 0.4715], ["O", "1a", 0.952, 0.5278, 0.1279], ["O", "1a", 0.9939, 0.0089, 0.1439], ["O", "1a", 0.9957, 0.9927, 0.6133]], "relaxed_in": "r²SCAN+U (U = 2.5 eV on Fe)", "starting_structure": "a calculated one from the Materials Project"}, "values": {"band_gap_eV": 3.03, "gap_type": "between opposite spins", "valence_top_at": "zone-boundary point k = (0.5, 0.5, 0)", "conduction_bottom_at": "Γ", "least_direct_gap_eV": 3.23, "least_direct_gap_at": "Γ", "sizes_of_the_largest_moments_within_atomic_spheres_μB": {"Fe": 3.38}}, "ground_state": {"method": "r²SCAN+U", "program": "dft", "energy_above_hull_meV_per_atom": 14, "band_gap_eV": 2.44, "magnetic_order": "ferrimagnetic"}, "notes_on_the_results": {"notes": ["The valence top is in the spin of the negative moments, and the conduction bottom in the other.", "The remaining notes are on the crystal's structure and ground state.", "The crystal's structure is within 0.1 Å of space group Cm.", "The crystal's relaxation began in space group P3m1 with 42 atoms in the primitive cell, and didn't keep that symmetry.", "The crystal lies 14 meV per atom above another structure of this formula, one from the Materials Project in space group I4_1/amd.", "The lowest calculated mixture of competing phases rests on the fitted energy of Fe, with which that metal's compounds are usually off by 0.1 eV for each of its atoms, and seldom by over 0.3. Alloys and other metal-rich compounds of Fe are left out in r²SCAN+U, and one of them might lower the mixture.", "Its opposed Fe moments are equal, as in an antiferromagnet, and it counts as ferrimagnetic only because no symmetry relates their sites."]}, "run_times": {"this_property": ["HSE06 single point with band energies (42 atoms, 24 k-points, bands at 5 k-points, spin-polarised): 3.6 min on 16 vCPUs (AMD EPYC)."]}}